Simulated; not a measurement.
{"formula": "HfRh", "space_group": "Immm", "property": "electric field gradients and quadrupole couplings", "method": {"name": "r²SCAN", "program": "dft", "known_error": "In our tests on 74 crystals, 83 quadrupole couplings of various elements lay typically 10% from the measured ones, and within 25% four times in five, though small ones can be far off."}, "notes": ["The gradients are for atoms at rest. Vzz is the tensor's principal value of largest size. A coupling is the size of eQVzz/h, for the isotope's tabulated quadrupole moment Q (Stone, IAEA, INDC(NDS)-0833, 2021). A site's number counts its element's sites in the structure's order.", "Spin–orbit coupling is left out, which can move the gradients at and beside Hf. In our tests it moved some heavy elements' by next to nothing, and Bi's in Bi₂Se₃ by over half."], "caution": "Some of these results are doubtful; see the notes after them.", "values": {"sites": {"Hf1": {"Vzz_1e21_V_per_m2": -8.42, "asymmetry": 0.28, "Vzz_axis": "along c", "isotope": "177Hf", "quadrupole_coupling_size_MHz": 686, "highest_NQR_line_MHz": 146}, "Hf2": {"Vzz_1e21_V_per_m2": 6.6, "asymmetry": 0.74, "Vzz_axis": "along a", "isotope": "177Hf", "quadrupole_coupling_size_MHz": 538, "highest_NQR_line_MHz": 108}, "Rh1": {"Vzz_1e21_V_per_m2": -10.6, "asymmetry": 0.1}, "Rh2": {"Vzz_1e21_V_per_m2": 5.36, "asymmetry": 0.01}}}, "structure": {"cell": {"a": 3.224, "b": 4.359, "c": 15.004}, "sites": [["Hf", "2a", 0, 0, 0], ["Hf", "4j", 0.5, 0, 0.3244], ["Rh", "2c", 0.5, 0.5, 0], ["Rh", "4j", 0.5, 0, 0.144]], "relaxed_in": "r²SCAN", "starting_structure": "a calculated one from the Alexandria database"}, "ground_state": {"method": "r²SCAN", "program": "dft", "energy_above_hull_meV_per_atom": 6, "magnetic_order": "none"}, "notes_on_the_results": {"notes": ["At Rh1 and Rh2, a coarser mesh of k-points may change the gradient by up to a quarter, or by 0.04 × 10²¹ V/m² where it is small.", "The remaining notes are on the crystal's structure and ground state.", "The crystal lies 6 meV per atom above another structure of this formula, one built by analogy with a form of ZrRh, in space group Cmcm."]}, "run_times": {"this_property": ["r²SCAN single point with electric field gradients, 2 runs (6 atoms): 14 s (1,875 k-points) and 25 s (4,500 k-points) on 16 vCPUs (AMD EPYC)."]}}